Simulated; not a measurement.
{"material": "amorphous Sc₀.₈Ga₀.₂O₁.₅ on InAlAs₂", "family": "amorphous insulators on silicon, germanium and other cubic channels", "design": {"channel": "InAlAs2", "host": "Sc", "guest": "Ga", "share": 0.2, "nitrogen": 0}, "what": "one cell of amorphous Sc₀.₈Ga₀.₂O₁.₅", "formula": "Ga9Sc35O66", "method": "Quenched from the melt with the learned potential PET-MAD, which also gave the vibrations, and relaxed with its cell in r²SCAN (our DFT code). The gap with vibrations is from one snapshot, so its difference from the gap at rest is noisy. A gap is at Γ. It passes over one filled level for every 20 anions, and up to as many empty ones that are spread over fewer than ten atoms. Our DFT code is version 0.2.0, and VASP is version 6.6.1, in our patched build r10. PET-MAD gives forces in two ways, as the gradient of its energy and by a quicker direct prediction, which needn't agree with it. This cell was quenched with the gradient, and the glasses in the method's own check against measurements with the direct forces. The optical permittivity is from r²SCAN in VASP.", "check_against_measurements": {"summary": "This method failed its check, against internal photoemission from one group on 12 channels and photoemission from seven groups on silicon. Between channels, a change in the insulator's conduction edge over the channel's valence edge was 0.68 eV off (root mean square), where 0.5 was allowed and predicting no change gives 0.70. A change of insulator was 0.69 eV off for electrons, against 0.64, and 0.87 for holes, against 0.92. Without silica, both were about twice as far off as predicting no change. Against internal photoemission, the conduction edges of insulators other than silica lay 0.5 eV too low on silicon, on average, and 0.5 eV too high on germanium. Barriers for holes were 0.7 eV too high on average, and Al₂O₃'s and HfO₂'s on silicon 0.9 to 2.3 eV too high. Nine of the alloy channels weren't compared, SiGe among them. The channel's gap, which the barrier for electrons subtracts, is unchecked, as are the density, the permittivity and the bonds.", "properties": {}}, "caveats": ["By our own rule, a cell is partly crystallised if its cations' strongest Bragg peak is over half a perfect crystal's. Glassy ones have 0.15 to 0.4 of it, and some lie between.", "The hybrid's gaps of these glasses can miss those of real films by about 2 eV either way. Silica's is 9.9 eV against a measured 8.9 (Afanas'ev and Stesmans, 2000)."], "quench_ps": 14.1, "partly_crystallised": false, "density_g_cm3": 4.064, "optical_permittivity_zz": 4.124, "gap_ev": {"r2scan": 4.143, "hse06": 5.24, "dielectric_dependent_pbe0": 5.916, "dielectric_dependent_pbe0_with_vibrations": 5.725}, "cations": {"Ga": {"anions_around": 4.444, "median_bond_angstrom": 1.871}, "Sc": {"anions_around": 6.086, "median_bond_angstrom": 2.118}}, "largest_force_left_ev_angstrom": 0.032, "structure_from_learned_potential": {"lattice_angstrom": [[11.02, 0.0, 0.0], [0.0, 11.02, 0.0], [0.0, 0.0, 11.02]], "sites_fractional": [["O", 0.7131, 0.7114, 0.5795], ["O", 0.4419, 0.6738, 0.3274], ["O", 0.8793, 0.9137, 0.8391], ["Sc", 0.9, 0.4663, 0.5376], ["O", 0.3236, 0.0175, 0.3851], ["Ga", 0.6484, 0.4303, 0.1186], ["O", 0.9738, 0.6328, 0.5459], ["O", 0.5226, 0.5693, 0.5725], ["O", 0.5949, 0.9829, 0.3296], ["Sc", 0.0818, 0.5515, 0.194], ["O", 0.3154, 0.935, 0.9958], ["Ga", 0.6801, 0.3929, 0.3738], ["O", 0.412, 0.6873, 0.0282], ["O", 0.9001, 0.9061, 0.1068], ["Sc", 0.3857, 0.2899, 0.0883], ["O", 0.3753, 0.8559, 0.2104], ["Ga", 0.3839, 0.0151, 0.6959], ["Sc", 0.5699, 0.1437, 0.2424], ["Sc", 0.0536, 0.6765, 0.9339], ["Sc", 0.8952, 0.0264, 0.5067], ["Sc", 0.0387, 0.9343, 0.7324], ["O", 0.7375, 0.1068, 0.1878], ["O", 0.2538, 0.3205, 0.6994], ["Sc", 0.7999, 0.7716, 0.741], ["O", 0.9676, 0.672, 0.292], ["O", 0.9676, 0.1416, 0.3824], ["O", 0.7709, 0.5569, 0.4096], ["O", 0.134, 0.7802, 0.7933], ["O", 0.8268, 0.4532, 0.7319], ["O", 0.6167, 0.8732, 0.0827], ["O", 0.5684, 0.4831, 0.2884], ["Sc", 0.031, 0.8472, 0.2282], ["O", 0.374, 0.2131, 0.2608], ["O", 0.646, 0.8814, 0.7638], ["O", 0.1387, 0.7278, 0.1024], ["O", 0.3382, 0.4618, 0.1307], ["Sc", 0.8119, 0.5982, 0.2237], ["Sc", 0.3479, 0.8302, 0.3975], ["Sc", 0.3793, 0.503, 0.303], ["O", 0.9063, 0.6605, 0.8392], ["Sc", 0.7466, 0.9254, 0.2194], ["O", 0.2208, 0.0493, 0.7217], ["O", 0.4379, 0.3725, 0.9238], ["O", 0.0785, 0.0009, 0.5527], ["O", 0.7013, 0.2187, 0.7336], ["Sc", 0.8857, 0.2777, 0.7699], ["O", 0.7347, 0.3766, 0.9655], ["Sc", 0.354, 0.5346, 0.9462], ["Sc", 0.3765, 0.4592, 0.6303], ["O", 0.579, 0.2421, 0.4105], ["O", 0.4013, 0.857, 0.748], ["O", 0.4255, 0.103, 0.8347], ["O", 0.7821, 0.3836, 0.2314], ["Sc", 0.2446, 0.0734, 0.9074], ["Ga", 0.5824, 0.9747, 0.4932], ["O", 0.9931, 0.4095, 0.3902], ["Sc", 0.5991, 0.6591, 0.4299], ["Sc", 0.1364, 0.0406, 0.3897], ["Ga", 0.2916, 0.7924, 0.0791], ["O", 0.5137, 0.8249, 0.5133], ["O", 0.9478, 0.1836, 0.0978], ["O", 0.8827, 0.9003, 0.3596], ["Sc", 0.9436, 0.2753, 0.2657], ["Sc", 0.3776, 0.202, 0.4381], ["O", 0.639, 0.1025, 0.9261], ["Sc", 0.758, 0.2049, 0.037], ["O", 0.4726, 0.0881, 0.573], ["O", 0.0361, 0.3212, 0.8726], ["O", 0.0729, 0.3744, 0.1642], ["Sc", 0.1601, 0.3953, 0.4677], ["Sc", 0.1166, 0.1766, 0.6333], ["O", 0.079, 0.0147, 0.9047], ["O", 0.4624, 0.0893, 0.095], ["Ga", 0.2776, 0.7395, 0.7207], ["O", 0.6974, 0.7414, 0.2821], ["O", 0.1358, 0.0016, 0.208], ["O", 0.1729, 0.5415, 0.9077], ["Sc", 0.1299, 0.4333, 0.7547], ["Ga", 0.9358, 0.0129, 0.9839], ["Sc", 0.8573, 0.7425, 0.4628], ["Ga", 0.6383, 0.2231, 0.5749], ["Sc", 0.3152, 0.0318, 0.1898], ["Sc", 0.7503, 0.0389, 0.7767], ["O", 0.8969, 0.863, 0.6097], ["O", 0.7377, 0.3608, 0.5291], ["O", 0.8562, 0.1404, 0.8989], ["Sc", 0.1356, 0.6706, 0.4724], ["Sc", 0.5445, 0.7309, 0.1573], ["O", 0.6571, 0.6218, 0.7992], ["O", 0.1938, 0.209, 0.4699], ["Sc", 0.5417, 0.7407, 0.6922], ["O", 0.2744, 0.7537, 0.5549], ["O", 0.1934, 0.5256, 0.5962], ["O", 0.5259, 0.3467, 0.674], ["O", 0.5745, 0.2859, 0.1171], ["Ga", 0.0724, 0.2749, 0.029], ["Sc", 0.516, 0.9747, 0.9665], ["O", 0.2287, 0.2065, 0.0298], ["O", 0.9361, 0.1197, 0.6785], ["O", 0.1977, 0.5478, 0.3439], ["Sc", 0.7894, 0.5492, 0.9198], ["O", 0.3763, 0.6069, 0.7655], ["O", 0.0206, 0.346, 0.6255], ["Sc", 0.6565, 0.4849, 0.6727], ["Sc", 0.5413, 0.2476, 0.8386], ["O", 0.6732, 0.5915, 0.0823], ["O", 0.9311, 0.5784, 0.0691], ["O", 0.7131, 0.0588, 0.5599], ["O", 0.1554, 0.8254, 0.3686], ["O", 0.3543, 0.3916, 0.4542]]}, "structure_after_r2scan": {"lattice_angstrom": [[11.139, 0.148, 0.019], [0.148, 10.952, 0.036], [0.019, 0.036, 10.91]], "sites_fractional": [["O", 0.7123, 0.7303, 0.5743], ["O", 0.4436, 0.6729, 0.335], ["O", 0.8814, 0.9159, 0.8353], ["Sc", 0.8961, 0.4673, 0.5341], ["O", 0.322, 0.018, 0.3852], ["Ga", 0.6462, 0.4314, 0.119], ["O", 0.9706, 0.6303, 0.5449], ["O", 0.5342, 0.5657, 0.581], ["O", 0.5982, 0.9816, 0.3309], ["Sc", 0.0783, 0.5474, 0.2018], ["O", 0.316, 0.933, 0.9981], ["Ga", 0.6767, 0.3905, 0.3733], ["O", 0.4121, 0.6829, 0.0334], ["O", 0.9032, 0.905, 0.103], ["Sc", 0.3856, 0.2877, 0.0868], ["O", 0.3755, 0.8543, 0.2126], ["Ga", 0.384, 0.0098, 0.6929], ["Sc", 0.5691, 0.1417, 0.2405], ["Sc", 0.0524, 0.6779, 0.9377], ["Sc", 0.8958, 0.0302, 0.5051], ["Sc", 0.0383, 0.9354, 0.7316], ["O", 0.7357, 0.1039, 0.183], ["O", 0.2536, 0.321, 0.6982], ["Sc", 0.8054, 0.7742, 0.7383], ["O", 0.9629, 0.6769, 0.2931], ["O", 0.9685, 0.1456, 0.3816], ["O", 0.7671, 0.5555, 0.4107], ["O", 0.1361, 0.7814, 0.7985], ["O", 0.8305, 0.4535, 0.7264], ["O", 0.6165, 0.8704, 0.082], ["O", 0.566, 0.4795, 0.2823], ["Sc", 0.0322, 0.8482, 0.2286], ["O", 0.3775, 0.2125, 0.2605], ["O", 0.6471, 0.8827, 0.7704], ["O", 0.1398, 0.7263, 0.1058], ["O", 0.336, 0.4594, 0.1318], ["Sc", 0.8116, 0.598, 0.2256], ["Sc", 0.3467, 0.8298, 0.4017], ["Sc", 0.3783, 0.5048, 0.3038], ["O", 0.9091, 0.6594, 0.8391], ["Sc", 0.7477, 0.9227, 0.2157], ["O", 0.2227, 0.0467, 0.7172], ["O", 0.4342, 0.3705, 0.9199], ["O", 0.0774, 0.0036, 0.5516], ["O", 0.7003, 0.2281, 0.735], ["Sc", 0.8856, 0.2774, 0.7696], ["O", 0.7371, 0.3813, 0.9645], ["Sc", 0.3497, 0.5336, 0.9489], ["Sc", 0.3753, 0.4599, 0.6309], ["O", 0.5781, 0.2413, 0.4084], ["O", 0.4045, 0.8535, 0.7551], ["O", 0.4225, 0.0978, 0.833], ["O", 0.7806, 0.3805, 0.2311], ["Sc", 0.2441, 0.0697, 0.9045], ["Ga", 0.585, 0.9709, 0.4958], ["O", 0.9952, 0.4189, 0.3789], ["Sc", 0.601, 0.6617, 0.4364], ["Sc", 0.1372, 0.0419, 0.3879], ["Ga", 0.2909, 0.7902, 0.0829], ["O", 0.5081, 0.8265, 0.5171], ["O", 0.9502, 0.1815, 0.0949], ["O", 0.8818, 0.9057, 0.3571], ["Sc", 0.945, 0.2787, 0.2621], ["Sc", 0.3766, 0.2013, 0.439], ["O", 0.6361, 0.1025, 0.9227], ["Sc", 0.7518, 0.2066, 0.0344], ["O", 0.473, 0.0854, 0.5728], ["O", 0.0379, 0.3153, 0.8678], ["O", 0.0757, 0.371, 0.1606], ["Sc", 0.1583, 0.399, 0.4678], ["Sc", 0.1162, 0.1782, 0.6314], ["O", 0.0778, 0.0211, 0.9011], ["O", 0.4634, 0.0871, 0.0928], ["Ga", 0.2807, 0.7412, 0.7271], ["O", 0.6982, 0.7424, 0.2844], ["O", 0.1369, 0.002, 0.2051], ["O", 0.1702, 0.5397, 0.9082], ["Sc", 0.1283, 0.4353, 0.7536], ["Ga", 0.9412, 0.0223, 0.9903], ["Sc", 0.8568, 0.7473, 0.4587], ["Ga", 0.6364, 0.2216, 0.5734], ["Sc", 0.3157, 0.0327, 0.1873], ["Sc", 0.7498, 0.0407, 0.7784], ["O", 0.9041, 0.8629, 0.6063], ["O", 0.7368, 0.3568, 0.528], ["O", 0.8527, 0.141, 0.8984], ["Sc", 0.134, 0.6751, 0.4795], ["Sc", 0.544, 0.7311, 0.1609], ["O", 0.6621, 0.6199, 0.7985], ["O", 0.1935, 0.2115, 0.4667], ["Sc", 0.5488, 0.7398, 0.6976], ["O", 0.272, 0.7575, 0.5607], ["O", 0.1943, 0.5291, 0.5981], ["O", 0.5175, 0.3365, 0.6674], ["O", 0.5748, 0.2859, 0.1112], ["Ga", 0.0754, 0.271, 0.0263], ["Sc", 0.518, 0.9708, 0.9615], ["O", 0.2315, 0.2014, 0.0309], ["O", 0.935, 0.1236, 0.6756], ["O", 0.1974, 0.5532, 0.3458], ["Sc", 0.7923, 0.5528, 0.9243], ["O", 0.3754, 0.6032, 0.7682], ["O", 0.025, 0.3497, 0.6178], ["Sc", 0.6556, 0.4672, 0.6857], ["Sc", 0.5318, 0.241, 0.8341], ["O", 0.675, 0.5934, 0.0845], ["O", 0.9304, 0.5782, 0.0724], ["O", 0.7121, 0.0569, 0.5639], ["O", 0.1541, 0.828, 0.3713], ["O", 0.3527, 0.3928, 0.4544]]}, "run_times": ["r²SCAN and HSE06 on the channel's crystal in our DFT code (8 atoms): 322 s on 16 vCPUs (Intel Xeon).", "melt and quench of the insulator on the channel with PET-MAD, 10 runs (250 atoms): 617 to 1,292 s each on 16 vCPUs (AMD EPYC, Intel Xeon).", "r²SCAN relaxation of the stack in our DFT code, 10 runs (250 atoms): 325 to 581 s each on 16 vCPUs (AMD EPYC, Intel Xeon).", "melt, quench and vibrations of the glass with PET-MAD, on its energy's gradient, 6 runs (110 atoms): 4,109 to 4,244 s each on 4 vCPUs (AMD EPYC).", "r²SCAN relaxation of the glass in our DFT code, 6 runs (110 atoms): 87 to 909 s each on 16 vCPUs (AMD EPYC, Intel Xeon).", "levels of the glass in our DFT code, once with HSE06 and twice with dielectric-dependent PBE0, 6 runs (110 atoms): 271 to 632 s each on 16 vCPUs (AMD EPYC)."]}